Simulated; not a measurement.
{"formula": "Gd6NpO12", "space_group": "R-3", "property": "Bader charges", "method": {"name": "r²SCAN+U (U = 1 eV on Np), with Bader's analysis of the density", "program": "our DFT code", "known_error": "In our tests on over 100 crystals, our DFT code's and VASP's mean charges of an element differed by 0.01 e in the median, and by about 0.3 e at most, in perchlorates, where our DFT code's match a calculation with all the electrons."}, "notes": ["Sites are numbered by element in the order of the structure's list, and are given only where an element's atoms differ by 0.05 e or more.", "A Bader charge is not an oxidation state: in a salt it's usually smaller, and in an alloy it also counts how the atoms share the space.", "Our own script averages the atoms' charges, and gives any maximum of the density on a bond between two like atoms of a non-metal or metalloid to those atoms.", "The values leave out spin–orbit coupling.", "The remaining notes are on the crystal's structure and ground state.", "The ground state's moments on neptunium are the spins alone, without the orbital moments that spin–orbit coupling brings. The real moments on neptunium, and their order, may be quite different, or they may vanish.", "With spin–orbit coupling a gap in r²SCAN+U is usually too narrow, so it needn't be nearer the real one than the gap without.", "r²SCAN+U can choose the wrong magnetic order, or give one to a crystal that really has none."], "caution": "The crystal's structure or ground state is in some doubt; see the notes after the results.", "values": {"mean_charges_e": {"Gd": 2.15, "Np": 2.81, "O": -1.31}, "charges_of_unlike_sites_e": {"O1": -1.39, "O2": -1.23}, "mean_basin_volumes_Å3": {"Gd": 14.7, "Np": 14.3, "O": 14.6}}, "structure": {"cell": {"a": 10.045, "c": 9.532}, "sites": [["Gd", "18f", 0.0406, 0.2529, 0.6428], ["Np", "3a", 0, 0, 0], ["O", "18f", 0.0325, 0.2224, 0.3997], ["O", "18f", 0.0389, 0.1937, 0.8885]], "relaxed_in": "r²SCAN+U (U = 1 eV on Np)", "starting_structure": "a guess, made by putting other elements into another crystal's structure, and relaxing or resizing it with learned potentials"}, "ground_state": {"method": "r²SCAN+U", "program": "our DFT code", "energy_above_hull_meV_per_atom": 0, "magnetic_order": "ferrimagnetic", "kind_of_order_is_decided_in_this_method": false}, "notes_on_the_results": {"notes": ["The remaining notes are on the crystal's structure and ground state.", "The magnetic order is undecided, since the lowest states are too close to rank with confidence."]}, "run_times": {"this_property": ["Our DFT code, r²SCAN+U single point with Bader charges (19 atoms, 160 k-points, spin-polarised): 50 s on 16 vCPUs (AMD EPYC)."]}}